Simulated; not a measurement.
{"series": "Sc through sheets with a Stone–Wales defect", "what_changes": "the sheet", "about": "These values are gathered from the members' own records, and the series may have further members that aren't given here. A pair of members is compared in the methods that have both. The methods disagree on it if two put it in opposite orders, each by more than any stated margin, and it's otherwise too close to tell if one is within that margin. Signs are counted likewise. A percentage is null where the mean size is within the margin. Agreement between methods doesn't show that they're right.", "quantities": [{"quantity": "the barrier for one neutral atom to pass through, from where it lands on the upper face (0 where it falls into the opening; a low one can hide a deep trap, as it leaves out the energy to get away), in eV", "methods_and_checks": ["Plane-wave PAW DFT in our DFT code, on a neutral, free-standing sheet. r²SCAN+rVV10 (in TaS₂ and NbS₂, rev-vdW-DF2) relaxed the minima and paths, which the learned potential PET-MAD-S 1.6 proposed, and the other functionals are single points at its structures. The barriers are unchecked, as we found no measured one for a metal's passage through a known opening. Against related measurements, mostly on supported sheets or bulk crystals, r²SCAN+rVV10 missed two of our marks. Taking a top under the free atom's energy plus 0.3 eV as passable, it gave 4 of 5 reported outcomes (3 of them inferred with DFT's help), but not the only one that was blocked, Au at bilayer silica. For K on graphene it gave a binding 46% (0.46 eV) stronger, and a height just over 7% lower, than those on graphite, against marks of 25% and 7%. It met our marks on 6 bond lengths in graphene's holes (1.2% off on average; 4 are EXAFS fits of N-doped carbon powders) and on adatoms' sites and magnetism (5 of 6 right, but not Co's site). The search can miss a lower path or minimum. A second one, with other random starts and twice the effort, moved 5 of 58 random cases' barriers by over 0.1 eV: one down by 0.4 eV (53%), and four up by 8 to 14%. Another learned potential led DFT to a barrier over 0.1 eV lower in 2 of 27 (by 4 to 5%), and to such a deeper minimum in 1 of 28 (by 7% of its binding). Cells about twice as large moved 10 barriers by 0.05 eV on average (1.5% of their mean, but 45% of the smallest), and their binding energies by up to 7%, though the cases that depend most on the k-mesh weren't among them. In 4 cases VASP, on the same structures, differed by up to 0.02 eV in the barrier (at most 8%) and up to 0.13 eV in the binding energy (29% of that one)."], "members": [{"member": "graphene", "r²SCAN+rVV10": 4.5, "HSE06+rVV10": 4.81, "rev-vdW-DF2": 4.58, "RPBE": 4.48}, {"member": "monolayer h-BN", "note": "A trap lies on the path, out of which the atom has to climb about 3.9 eV in r²SCAN+rVV10, more than the barrier from above. On the way from below the atom meets a trap, out of which it has to climb about 3.6 eV in r²SCAN+rVV10, more than the barrier from that side. The highest hop stays outside the sheet, on one face, so the crossing itself is easier than the barrier. With the guest taken out of its deepest minimum, the rotated bond turned back, which gains 7.2 eV. It hadn't while the guest was there.", "r²SCAN+rVV10": 3.6, "HSE06+rVV10": 3.56, "rev-vdW-DF2": 3.04, "RPBE": 3.09}], "agreement": {"margin": 0.1, "all methods": {"on_each_member's_sign": {"agree": 2, "disagree": 0}, "on_each_pair's_order": {"agree": 1, "disagree": 0}}, "HSE06+rVV10 against r²SCAN+rVV10": {"on_each_member's_sign": {"agree": 2, "disagree": 0}, "on_each_pair's_order": {"agree": 1, "disagree": 0}, "mean_difference": 0.135, "mean_absolute_difference_as_percent_of_the_mean_size": 4.3, "mean_absolute_difference_in_changes_between_members_as_percent_of_their_mean_size": 38.9}, "rev-vdW-DF2 against r²SCAN+rVV10": {"on_each_member's_sign": {"agree": 2, "disagree": 0}, "on_each_pair's_order": {"agree": 1, "disagree": 0}, "mean_difference": -0.24, "mean_absolute_difference_as_percent_of_the_mean_size": 7.9, "mean_absolute_difference_in_changes_between_members_as_percent_of_their_mean_size": 71.1}, "RPBE against r²SCAN+rVV10": {"on_each_member's_sign": {"agree": 2, "disagree": 0}, "on_each_pair's_order": {"agree": 1, "disagree": 0}, "mean_difference": -0.265, "mean_absolute_difference_as_percent_of_the_mean_size": 6.5, "mean_absolute_difference_in_changes_between_members_as_percent_of_their_mean_size": 54.4}}}, {"quantity": "the atom's binding energy in the deepest minimum that was found at the opening with the sheet's atoms in their places, from the free atom (positive where it binds), in eV", "methods_and_checks": ["Plane-wave PAW DFT in our DFT code, on a neutral, free-standing sheet. r²SCAN+rVV10 (in TaS₂ and NbS₂, rev-vdW-DF2) relaxed the minima and paths, which the learned potential PET-MAD-S 1.6 proposed, and the other functionals are single points at its structures. The barriers are unchecked, as we found no measured one for a metal's passage through a known opening. Against related measurements, mostly on supported sheets or bulk crystals, r²SCAN+rVV10 missed two of our marks. Taking a top under the free atom's energy plus 0.3 eV as passable, it gave 4 of 5 reported outcomes (3 of them inferred with DFT's help), but not the only one that was blocked, Au at bilayer silica. For K on graphene it gave a binding 46% (0.46 eV) stronger, and a height just over 7% lower, than those on graphite, against marks of 25% and 7%. It met our marks on 6 bond lengths in graphene's holes (1.2% off on average; 4 are EXAFS fits of N-doped carbon powders) and on adatoms' sites and magnetism (5 of 6 right, but not Co's site). The search can miss a lower path or minimum. A second one, with other random starts and twice the effort, moved 5 of 58 random cases' barriers by over 0.1 eV: one down by 0.4 eV (53%), and four up by 8 to 14%. Another learned potential led DFT to a barrier over 0.1 eV lower in 2 of 27 (by 4 to 5%), and to such a deeper minimum in 1 of 28 (by 7% of its binding). Cells about twice as large moved 10 barriers by 0.05 eV on average (1.5% of their mean, but 45% of the smallest), and their binding energies by up to 7%, though the cases that depend most on the k-mesh weren't among them. In 4 cases VASP, on the same structures, differed by up to 0.02 eV in the barrier (at most 8%) and up to 0.13 eV in the binding energy (29% of that one)."], "members": [{"member": "graphene", "r²SCAN+rVV10": 3.16, "HSE06+rVV10": 2.89, "rev-vdW-DF2": 3.17, "RPBE": 2.51}, {"member": "monolayer h-BN", "note": "In its deepest minimum the guest has opened a bond of the sheet, and pushed one N 2.3 Å from its site. That minimum still counts, as each atom keeps at least half of its bonds. With the guest taken out of its deepest minimum, the rotated bond turned back, which gains 7.2 eV. It hadn't while the guest was there.", "r²SCAN+rVV10": 5.0, "HSE06+rVV10": 4.42, "rev-vdW-DF2": 4.57, "RPBE": 4.01}], "agreement": {"margin": 0.1, "all methods": {"on_each_member's_sign": {"agree": 2, "disagree": 0}, "on_each_pair's_order": {"agree": 1, "disagree": 0}}, "HSE06+rVV10 against r²SCAN+rVV10": {"on_each_member's_sign": {"agree": 2, "disagree": 0}, "on_each_pair's_order": {"agree": 1, "disagree": 0}, "mean_difference": -0.425, "mean_absolute_difference_as_percent_of_the_mean_size": 10.4, "mean_absolute_difference_in_changes_between_members_as_percent_of_their_mean_size": 16.8}, "rev-vdW-DF2 against r²SCAN+rVV10": {"on_each_member's_sign": {"agree": 2, "disagree": 0}, "on_each_pair's_order": {"agree": 1, "disagree": 0}, "mean_difference": -0.21, "mean_absolute_difference_as_percent_of_the_mean_size": 5.4, "mean_absolute_difference_in_changes_between_members_as_percent_of_their_mean_size": 23.9}, "RPBE against r²SCAN+rVV10": {"on_each_member's_sign": {"agree": 2, "disagree": 0}, "on_each_pair's_order": {"agree": 1, "disagree": 0}, "mean_difference": -0.82, "mean_absolute_difference_as_percent_of_the_mean_size": 20.1, "mean_absolute_difference_in_changes_between_members_as_percent_of_their_mean_size": 18.5}}}]}